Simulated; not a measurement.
{"material": "amorphous SiO₂/largely crystalline HfO₂ with an oxide layer of 75% Ga and 25% Sm", "family": "dipole layers between amorphous silica and largely crystalline hafnia", "design": {"dopant": "Ga", "codopant": "Sm", "share": 25}, "added_cations_1e14_per_cm2": {"Ga": 5.44, "Sm": 1.81}, "method": "Learned potentials made this structure. NEP89 quenched the two films, and PET-MAD relaxed them, and then, with every mass set to 25 u, melted the middle of the stack at 5000 K, held it at 3200 K for 4.5 ps, cooled it to 1400 K in 9 ps and then to 100 K, and relaxed it. r²SCAN in our DFT code at 500 eV (PAW, Γ point, dipole correction) then relaxed it for up to 12 steps, towards 0.12 eV/Å. Atoms tagged 0 stayed where the potentials put them, and those tagged 2 moved as one body. The undoped stacks' and crystalline oxides' values were calculated beforehand in our DFT code, with the same PAW files. A threshold shift is the vacuum step of a blank, which is the same stack with a layer of HfO₂, less this stack's. The learned potential is poor for open 4f shells, so it melted Y in place of Sm, and only the DFT relaxation tells the two apart. There Sm is trivalent, with its 4f electrons held in the core, so their levels are left out of the gap.", "check_against_measurements": "This method missed its check: for six elements, differences between mean shifts were 0.32 V off, where 0.25 was allowed and predicting no change gives 0.44. That supports a large change's direction, and not its size. The other quantities are unchecked. No measured shift was compared for Ga. No measured shift was compared for Sm.", "limits": "There is no silicon channel, gate metal or fixed charge, and the layer was put at the interface by hand. The potentials have no explicit long-range electrostatics. PET-MAD's energies favour large dipoles more than r²SCAN's do, so it probably exaggerates differences between layers. The slab's free faces can set its gap. The melt's height is fixed by an assumed volume for each oxide, which the added thickness mostly repeats.", "note": "This is one small glass. Its step scatters from glass to glass by 0.6 to 1.2 V, depending on the layer, so only the mean of many is a prediction. A state's shares are as our DFT code divides it among the atoms, and another division would give other shares.", "caution": "Some of these results are doubtful; see the notes after them.", "zero_of_the_shifts": "The blank only adds HfO₂ to HfO₂, which should shift nothing, yet its vacuum step lies 0.26 ± 0.05 V from that of the stack with no layer, for an unknown cause. So the zero of these shifts is unsure by about that much, and those from the blank were mostly more negative than the measured ones. This layer's mean shift is negative from the blank and positive from the stack with no layer, so the calculation doesn't show which way it moves a threshold.", "threshold_shift_of_all_cells_V": {"mean": -0.118, "standard_error": 0.086, "cells": 127, "mean_from_the_stack_with_no_layer": 0.145}, "r2SCAN": {"vacuum_step_hafnia_less_silica_eV": -1.964, "slab_gap_eV": 4.162, "highest_filled_state_shares": {"Si": 0.01, "O": 0.95, "Hf": 0.0, "Ga": 0.02, "Sm": 0.02}, "lowest_empty_state_shares": {"Si": 0.04, "O": 0.56, "Hf": 0.22, "Ga": 0.16, "Sm": 0.02}, "threshold_shift_V": 0.27, "largest_force_left_eV_per_angstrom": 0.442, "dopants": {"Ga": {"effective_coordination_number": 4.04, "oxygen_bond_angstrom": 1.869, "share_of_its_oxygens_on_Si": 0.33, "share_of_its_oxygens_on_Hf": 0.52}, "Sm": {"effective_coordination_number": 4.06, "oxygen_bond_angstrom": 2.25, "share_of_its_oxygens_on_Si": 0.38, "share_of_its_oxygens_on_Hf": 0.38}}, "Si_O_Si_bridges": 43, "oxygens_on_one_Si": 10, "O_O_bonds": 0}, "structure_from_the_learned_potentials": {"cell_angstrom": [10.5, 10.5, 29.0], "elements": "Si O O O O O Si O O O O O Si Si O Si O O O Si O O O Si O Si Si Si O O Si Si O Si Si Si O O O Si Si O Si O O Si O O O O O Si O Si O O O O Si O Si O Si O O O O O O O O O O O O O O O Hf Hf O O O O O Hf Hf Hf Hf O O O O O O O Hf O Hf Hf O Hf O Hf Hf O O O O O Hf O O O O O O Hf O O O Hf O O Hf Hf O Hf O O Hf O Hf Hf O Hf O O O O O O Hf Hf Ga Ga O O O O O Ga O O Sm O Sm O Ga Ga O O Ga O", "tags": "11011111001111111000010010000111011000100000100000101010101000101110011111122212122121211121221121222221222111211212211212111112221221221112221111111111111111111111", "positions_angstrom": [[8.611, 0.758, 13.318], [2.116, 5.433, 13.202], [5.498, 1.942, 7.886], [6.244, 5.339, 19.517], [8.63, 9.64, 13.036], [3.431, 7.676, 10.079], [2.355, 6.649, 9.509], [0.952, 6.986, 15.126], [8.62, 5.064, 6.786], [3.021, 6.167, 8.092], [3.694, 3.696, 18.139], [8.859, 4.906, 11.906], [4.744, 8.352, 10.68], [5.555, 1.371, 13.68], [4.114, 4.765, 11.772], [9.026, 8.057, 12.798], [5.918, 8.489, 9.529], [2.45, 4.68, 5.883], [6.457, 4.384, 8.115], [3.416, 8.642, 6.347], [3.221, 0.674, 7.526], [8.386, 5.849, 9.277], [1.993, 8.897, 7.143], [6.089, 3.212, 7.063], [8.466, 7.085, 14.032], [8.752, 9.887, 7.408], [2.376, 6.126, 6.577], [6.188, 8.374, 7.898], [5.011, 3.895, 6.06], [3.804, 1.574, 9.988], [2.453, 4.677, 11.851], [3.582, 0.757, 11.377], [9.232, 0.253, 6.108], [8.106, 5.897, 10.883], [1.208, 8.272, 14.039], [0.744, 7.982, 7.669], [3.233, 3.182, 7.878], [9.786, 8.64, 7.58], [1.01, 7.508, 9.192], [7.53, 5.58, 7.902], [8.826, 3.444, 6.687], [0.48, 1.343, 7.726], [0.002, 1.269, 6.166], [3.533, 9.895, 5.316], [1.973, 5.444, 10.499], [3.462, 3.5, 6.279], [7.404, 2.807, 6.216], [4.726, 8.61, 7.28], [8.807, 0.345, 8.727], [3.287, 2.171, 5.372], [6.085, 5.476, 13.51], [3.953, 1.818, 8.427], [1.963, 0.731, 11.685], [2.821, 0.724, 5.919], [1.615, 3.238, 11.878], [9.991, 2.781, 5.759], [4.414, 1.533, 12.533], [9.069, 2.975, 8.229], [5.391, 5.756, 12.058], [6.768, 6.92, 7.48], [9.789, 1.638, 8.786], [0.836, 6.633, 6.739], [0.75, 1.859, 11.621], [7.237, 9.408, 7.234], [5.125, 7.397, 11.955], [0.023, 1.898, 10.182], [9.94, 1.49, 12.588], [3.229, 7.18, 5.666], [1.272, 0.677, 5.405], [8.415, 7.448, 11.421], [0.16, 7.986, 12.82], [4.294, 9.808, 11.241], [1.311, 7.143, 17.789], [8.965, 5.402, 20.032], [6.23, 1.955, 19.868], [10.076, 5.39, 23.634], [2.019, 5.396, 23.674], [7.587, 3.648, 21.866], [2.288, 1.987, 18.395], [0.871, 0.141, 23.254], [9.01, 8.771, 19.906], [10.114, 3.64, 21.677], [2.021, 8.89, 23.674], [9.5, 6.206, 17.799], [4.821, 5.402, 23.615], [10.274, 0.195, 19.533], [3.452, 8.895, 22.139], [10.226, 3.696, 19.54], [2.459, 5.376, 18.328], [0.837, 0.609, 17.765], [4.822, 1.901, 23.617], [3.698, 5.331, 20.024], [10.113, 7.142, 21.678], [4.862, 7.147, 21.657], [8.603, 0.218, 18.113], [8.907, 1.9, 20.0], [8.704, 5.398, 22.162], [2.981, 4.895, 16.031], [8.704, 1.898, 22.161], [0.872, 7.143, 23.256], [7.59, 7.15, 21.866], [6.112, 0.15, 23.249], [4.821, 8.899, 23.613], [2.667, 8.73, 18.236], [0.873, 3.642, 23.256], [2.333, 0.142, 21.856], [4.861, 3.645, 21.661], [3.818, 8.839, 19.977], [0.731, 9.526, 14.902], [3.397, 0.179, 18.334], [6.114, 3.649, 23.249], [6.147, 3.529, 17.615], [9.182, 8.647, 16.857], [7.261, 5.4, 23.678], [6.285, 9.159, 19.458], [2.336, 3.645, 21.859], [10.077, 8.898, 23.633], [4.524, 3.543, 16.187], [10.406, 4.392, 14.977], [2.023, 1.891, 23.673], [3.415, 1.926, 16.382], [6.114, 7.15, 23.246], [7.367, 5.398, 15.906], [8.749, 1.23, 14.853], [7.648, 5.31, 17.91], [10.355, 7.067, 19.55], [0.919, 1.913, 19.901], [3.453, 1.894, 22.142], [7.264, 1.901, 23.684], [7.586, 0.151, 21.867], [5.063, 3.706, 19.616], [7.261, 8.901, 23.679], [3.452, 5.397, 22.141], [5.004, 0.228, 19.566], [2.333, 7.145, 21.854], [8.704, 8.9, 22.16], [5.878, 0.681, 17.615], [3.871, 7.047, 18.14], [1.043, 5.455, 19.807], [4.86, 0.148, 21.66], [10.081, 1.892, 23.63], [10.112, 0.138, 21.674], [5.341, 7.238, 19.517], [7.492, 1.926, 18.354], [6.735, 6.726, 14.738], [4.154, 8.738, 14.673], [5.512, 2.664, 14.68], [5.623, 7.954, 15.267], [7.047, 1.239, 12.964], [6.95, 7.245, 18.129], [5.036, 0.09, 14.627], [4.439, 0.356, 16.452], [6.504, 5.524, 10.915], [2.761, 8.339, 13.615], [9.968, 0.09, 16.151], [8.748, 3.51, 18.056], [8.612, 4.567, 13.991], [3.444, 9.272, 16.343], [7.874, 8.866, 18.36], [10.281, 7.237, 16.504], [1.17, 3.699, 18.035], [1.009, 8.975, 19.488], [1.521, 5.141, 14.855], [3.671, 1.985, 20.014]]}, "structure_after_r2SCAN": {"cell_angstrom": [10.5, 10.5, 29.0], "elements": "Si O O O O O Si O O O O O Si Si O Si O O O Si O O O Si O Si Si Si O O Si Si O Si Si Si O O O Si Si O Si O O Si O O O O O Si O Si O O O O Si O Si O Si O O O O O O O O O O O O O O O Hf Hf O O O O O Hf Hf Hf Hf O O O O O O O Hf O Hf Hf O Hf O Hf Hf O O O O O Hf O O O O O O Hf O O O Hf O O Hf Hf O Hf O O Hf O Hf Hf O Hf O O O O O O Hf Hf Ga Ga O O O O O Ga O O Sm O Sm O Ga Ga O O Ga O", "tags": "11011111001111111000010010000111011000100000100000101010101000101110011111122212122121211121221121222221222111211212211212111112221221221112221111111111111111111111", "positions_angstrom": [[8.605, 0.827, 13.069], [2.023, 5.462, 13.058], [5.498, 1.942, 7.886], [6.365, 5.554, 19.279], [8.758, 9.721, 12.892], [3.436, 7.676, 10.099], [2.362, 6.668, 9.49], [0.892, 6.78, 14.919], [8.62, 5.064, 6.786], [3.021, 6.167, 8.092], [3.84, 3.906, 17.804], [8.778, 4.818, 11.962], [4.754, 8.362, 10.676], [5.682, 1.459, 13.458], [4.126, 4.788, 11.772], [9.163, 8.121, 12.744], [5.925, 8.5, 9.529], [2.45, 4.68, 5.883], [6.457, 4.384, 8.115], [3.416, 8.642, 6.347], [3.221, 0.674, 7.526], [8.368, 5.827, 9.307], [1.993, 8.897, 7.143], [6.089, 3.212, 7.063], [8.702, 7.395, 14.153], [8.752, 9.887, 7.408], [2.376, 6.126, 6.577], [6.188, 8.374, 7.898], [5.011, 3.895, 6.06], [3.793, 1.563, 9.973], [2.474, 4.679, 11.765], [3.605, 0.761, 11.357], [9.232, 0.253, 6.108], [8.096, 5.842, 10.924], [1.319, 8.071, 13.927], [0.744, 7.982, 7.669], [3.233, 3.182, 7.878], [9.786, 8.64, 7.58], [1.018, 7.527, 9.196], [7.53, 5.58, 7.902], [8.826, 3.444, 6.687], [0.48, 1.343, 7.726], [0.002, 1.269, 6.166], [3.533, 9.895, 5.316], [2.0, 5.409, 10.407], [3.462, 3.5, 6.279], [7.404, 2.807, 6.216], [4.726, 8.61, 7.28], [8.807, 0.345, 8.727], [3.287, 2.171, 5.372], [6.045, 5.512, 13.536], [3.953, 1.818, 8.427], [1.991, 0.695, 11.676], [2.821, 0.724, 5.919], [1.716, 3.209, 11.793], [9.991, 2.781, 5.759], [4.417, 1.629, 12.455], [9.069, 2.975, 8.229], [5.389, 5.784, 12.071], [6.768, 6.92, 7.48], [9.789, 1.638, 8.786], [0.836, 6.633, 6.739], [0.832, 1.863, 11.558], [7.237, 9.408, 7.234], [5.154, 7.427, 11.955], [0.057, 1.905, 10.155], [10.023, 1.522, 12.528], [3.229, 7.18, 5.666], [1.272, 0.677, 5.405], [8.43, 7.385, 11.507], [0.289, 8.031, 12.656], [4.33, 9.818, 11.273], [1.456, 7.366, 17.533], [9.075, 5.623, 19.654], [6.347, 2.174, 19.585], [10.198, 5.625, 23.303], [2.141, 5.63, 23.342], [7.709, 3.882, 21.534], [2.43, 2.217, 18.069], [0.993, 0.375, 22.923], [9.117, 9.004, 19.577], [10.236, 3.874, 21.346], [2.142, 9.124, 23.342], [9.602, 6.54, 17.43], [4.943, 5.636, 23.284], [10.398, 0.435, 19.207], [3.574, 9.129, 21.808], [10.386, 3.923, 19.218], [2.576, 5.622, 17.981], [0.989, 0.834, 17.445], [4.944, 2.136, 23.286], [3.818, 5.573, 19.684], [10.235, 7.376, 21.346], [4.984, 7.381, 21.326], [8.762, 0.504, 17.821], [9.03, 2.148, 19.706], [8.826, 5.632, 21.83], [3.101, 5.023, 15.737], [8.826, 2.132, 21.83], [0.994, 7.377, 22.925], [7.712, 7.384, 21.535], [6.234, 0.384, 22.918], [4.943, 9.134, 23.282], [2.773, 8.932, 17.902], [0.995, 3.876, 22.925], [2.455, 0.376, 21.524], [4.983, 3.88, 21.33], [3.92, 9.058, 19.647], [0.722, 9.182, 14.955], [3.522, 0.411, 18.01], [6.236, 3.883, 22.917], [6.288, 3.754, 17.336], [9.09, 8.969, 16.571], [7.383, 5.634, 23.347], [6.386, 9.386, 19.143], [2.458, 3.88, 21.528], [10.199, 9.133, 23.302], [4.702, 3.761, 15.872], [10.602, 3.893, 14.784], [2.145, 2.126, 23.342], [3.618, 2.131, 16.023], [6.236, 7.384, 22.914], [7.66, 5.438, 15.69], [8.599, 1.473, 14.571], [7.832, 5.539, 17.746], [10.517, 7.336, 19.141], [1.059, 2.146, 19.575], [3.575, 2.129, 21.81], [7.386, 2.136, 23.352], [7.708, 0.386, 21.536], [5.184, 3.926, 19.295], [7.383, 9.135, 23.348], [3.574, 5.631, 21.81], [5.119, 0.456, 19.246], [2.455, 7.379, 21.523], [8.826, 9.135, 21.829], [6.027, 0.911, 17.327], [4.019, 7.265, 17.783], [1.143, 5.677, 19.473], [4.982, 0.382, 21.329], [10.203, 2.126, 23.299], [10.234, 0.373, 21.343], [5.437, 7.439, 19.199], [7.628, 2.169, 18.086], [6.95, 6.757, 14.601], [4.338, 8.742, 14.502], [5.797, 2.761, 14.436], [5.814, 8.001, 15.099], [7.088, 1.271, 12.58], [7.042, 7.441, 17.853], [5.269, 0.154, 14.393], [4.608, 0.544, 16.156], [6.489, 5.526, 10.929], [2.866, 8.265, 13.564], [10.086, 0.347, 15.801], [8.918, 3.718, 17.746], [8.602, 4.009, 14.004], [3.594, 9.476, 16.051], [7.937, 9.104, 18.064], [10.03, 7.551, 15.92], [1.312, 3.928, 17.71], [1.114, 9.238, 19.166], [1.512, 4.993, 14.712], [3.789, 2.216, 19.689]]}, "notes_on_the_results": {"known_limit": "Where our DFT code holds a lanthanide's 4f shell in the core, it uses pslibrary's PAW files with an added f projector. That projector was set by agreement with VASP, so a repeat in VASP isn't wholly independent. "}, "run_times": ["melt and quench of 2 cells with the learned potential PET-MAD, 64 runs (164 atoms): 2,119 to 5,181 s each on 4 vCPUs (AMD EPYC, Intel Xeon).", "r²SCAN relaxation in our DFT code, 128 runs (164 atoms): 123 to 855 s each on 16 vCPUs (AMD EPYC, Intel Xeon).", "HSE06 single point in our DFT code, 4 runs (164 atoms): 440 to 937 s each on 16 vCPUs (AMD EPYC, Intel Xeon)."]}